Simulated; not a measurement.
{"formula": "LiTlSnSe2", "space_group": "C2/m", "property": "Mössbauer parameters", "of": {"nucleus": "119Sn"}, "method": {"name": "r²SCAN+rVV10", "program": "dft", "known_error": "In our tests its isomer shifts missed 27 measured ones by 0.12 mm/s on average, and its splittings were typically a quarter off, and too large for tin(II)."}, "notes": ["The parameters are for atoms at rest. Velocities are for the γ ray of 23.87 keV. The splitting has the sign of eQVzz, for the excited level's tabulated quadrupole moment Q of −132 mb (Stone, IAEA, INDC(NDS)-0833, 2021).", "The isomer shift is against CaSnO₃ or SnO₂, from the density at the nucleus by a straight line that is fitted to the measured shifts of 27 sites. How well it ranks similar crystals hasn't been tested.", "Spin–orbit coupling is left out, which can move the gradients at and beside Tl and Sn. In our tests it moved some heavy elements' by next to nothing, and Bi's in Bi₂Se₃ by over half.", "The remaining notes are on the crystal's structure and ground state.", "Without spin–orbit coupling, a narrow gap in r²SCAN+rVV10 of a compound of Sb, Te, Hg or Tl can be too wide as well as too narrow."], "values": {"sites": {"Sn": {"isomer_shift_mm_per_s": 3.02, "quadrupole_splitting_mm_per_s": 1.04, "Vzz_1e21_V_per_m2": -12.5, "asymmetry": 0.13, "Vzz_axis": "at 51° to its shortest bond (to Se)"}}}, "structure": {"cell": {"a": 16.46, "b": 4.142, "c": 10.002, "beta": 127.75}, "sites": [["Li", "4i", 0.0687, 0, 0.1825], ["Tl", "4i", 0.1972, 0, 0.6523], ["Sn", "4i", 0.4158, 0, 0.2146], ["Se", "4i", 0.1337, 0, 0.0025], ["Se", "4i", 0.3826, 0, 0.6411]], "relaxed_in": "r²SCAN+rVV10", "starting_structure": "a calculated one from the Alexandria database"}, "ground_state": {"method": "r²SCAN+rVV10", "program": "dft", "energy_above_hull_meV_per_atom": 29, "magnetic_order": "none"}, "notes_on_the_results": {"notes": ["By Löwdin's projections, Sn's valence shell holds 1.68 s and 1.92 p electrons, of which the p orbital along the axis of Vzz holds 0.77 electrons, and the two across it 0.58 each on average. These counts move charge from anions to cations, so they compare only between sites with like neighbours, and to about 0.03 electron. In our tests an imbalance of under 0.2 electron followed the gradient poorly. In a few test crystals an s electron was worth about +3.6 mm/s of shift, and a p electron −0.4."]}, "run_times": {"this_property": ["r²SCAN+rVV10 single point with electric field gradients (10 atoms, 135 k-points): 18 s on 4 vCPUs (AMD EPYC).", "r²SCAN+rVV10 single point (10 atoms, 135 k-points): 20 s on 4 vCPUs (AMD EPYC).", "Together these used 2.5 vCPU-minutes."]}}